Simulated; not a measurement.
{"step": "C2H6* → C2H5* + H*", "face": "CoSi(100)", "about": "Part of a network of reactions for the thermal atomic layer deposition of CoSi on itself. The slab was cut from the crystal at rev-vdW-DF2's lattice (a = 4.419 Å), and is 7.5 Å thick, with its lowest 50% of atoms held and Co and Si outermost. In rev-vdW-DF2 it had the lowest surface energy, by only 1 to 3%, of 29 endings of 6 low-index faces that aren't polar, each in its smallest cell, at chemical potentials midway between those of the film's equilibria with its two neighbouring solids. In rev-vdW-DF2's tests of this slab with Cl, CO and an adatom, a finer k-mesh than the energies' moved an energy of adsorption by up to 0.008 eV (0.5%), a wider cell (where the site was the same) by 0.005 eV (0.3%), and more held layers by 0.01 eV (0.7%), where the percentages are of those energies' mean size. The clean slab has no moment in rev-vdW-DF2, but r²SCAN+rVV10 has a magnetic state that is 20 meV an atom lower, which isn't used.", "method": "Plane-wave PAW DFT in our DFT code. rev-vdW-DF2 made the structures and vibrations, from starts that learned potentials proposed, and r²SCAN+rVV10, optB88-vdW and RPBE are single points on those structures. optB88-vdW is close kin to rev-vdW-DF2, so their agreement shows little, and RPBE has no dispersion, so it binds large fragments too weakly. A star marks what is adsorbed. Each fragment is alone in its cell on a clean face, where a film that grows is crowded and rough. Energies are electronic, with no zero-point energy unless they say so. The slab is Co48Si48, with its lowest 48 atoms held, in a cell of 1.17 nm² by 25 Å, with a dipole correction. Its k-mesh is 2×2 shifted for structures and 3×3 for energies, which are extrapolated from a Gaussian smearing of 0.2 eV. Each energy had a search for lower electronic states. rev-vdW-DF2's also tested for a magnet, and the other methods have spin only where it found one. Wavenumbers are with the slab held still, so by the reduced mass the stretch of a bond to one of its atoms is too low, by up to about half where that atom is much the lighter. Reactants and products are each at their lowest found, and apart, from runs that aren't among those timed here. Free molecules and solids were relaxed in rev-vdW-DF2 too, in cells and meshes of their own, and each method has one cutoff for them and the slab. Atoms count as bonded within 1.22 times the sum of their covalent radii plus 0.1 Å, and hollows of different stacking aren't told apart.", "search": "The learned potential PET-MAD began 18 scans and 40 guesses with the bonds half made, and refined the lowest, which it also tried at 24 other places. Another learned potential climbed from 32 copies of the lowest tops. DFT tried 4 of the lowest paths, and a lower one may exist. Moves between sites and conformers are taken to be faster than the step. One calculator jumped between all these structures, which is the likely cause of any warning on its trajectory's energy.", "known_errors": ["Against 15 barriers of small molecules on Ru, Rh, Ir and NiAl, derived from measurements (three are those of functionals that match molecular beams, one of them RPBE), the mean absolute error was 0.41 eV (46% of the mean size) in rev-vdW-DF2, 0.50 (55%) in r²SCAN+rVV10, 0.35 (39%) in optB88-vdW and 0.16 (18%) in RPBE. On average rev-vdW-DF2 put the 7 from the gas 0.56 eV (77%) too low, the 5 splittings on the surface 0.29 eV (31%) too low and the 3 recombinations 0.28 eV (22%) too high. In rev-vdW-DF2, 29 differences between them of over 0.2 eV (0.87 on average) were 58% off, and 86% had the right sign. So rev-vdW-DF2 missed our pass mark (0.2 eV and 25%, with differences under 50% off and 85% right in sign). RPBE met it. Trends between faces are barely tested. No measured case had a halogen, a precursor or a large ligand, or was on Mo or a silicide.", "A random 162 steps were searched again on PET-MAD alone, about three times as hard and from another seed. In rev-vdW-DF2 its top was over 0.1 eV lower (about 14% of a typical barrier) in 24, and that much higher in 11. Only 10 of the lower ones were converged saddles that lead to the products, and those were at most 0.5 eV lower.", "As a test of the program alone, VASP made r²SCAN+rVV10 single points on the same structures for 1099 steps of smaller fragments without spin. Its barriers differed from our DFT code's by a mean 0.004 eV (0.6% of their mean size), and by at most 0.03."], "outcome": "The top is a saddle that was converged on DFT's forces, with a negative curvature along its mode. DFT relaxations from its two sides gave the structures before and after it. Those could stop at 0.05 eV/Å, so either may be a shelf and no true minimum.", "top_above_the_reactants_eV": {"rev-vdW-DF2": 0.7, "r²SCAN+rVV10": 0.7, "optB88-vdW": 0.76, "RPBE": 0.85, "range": "0.15 eV, 20% of their mean size (0.06 eV without RPBE)"}, "top_above_the_free_molecule_eV": {"rev-vdW-DF2": 0.33, "r²SCAN+rVV10": 0.25, "optB88-vdW": 0.36, "RPBE": 0.99, "range": "0.74 eV, 153% of their mean size (0.11 eV without RPBE)", "signs": "agree"}, "reaction_energy_eV": {"rev-vdW-DF2": 0.18, "r²SCAN+rVV10": 0.12, "optB88-vdW": 0.25, "RPBE": 0.4, "range": "0.28 eV, 118% of their mean size (0.13 eV without RPBE)", "signs": "agree"}, "rates": {"about": "By transition-state theory, at kT/h over the highest in free energy of the top and the two sides, with no tunnelling, diffusion or count of equivalent paths. Where two fragments meet, a constant is per site, and is to be multiplied by both coverages. The adsorbate's atoms vibrate harmonically on a rigid slab, with imaginary modes and those under 50 cm⁻¹ raised to that, which understates the entropy of what is loosely bound.", "°C": [200, 300, 400], "forward": {"rev-vdW-DF2_zero_point_change_to_the_top_eV": -0.12, "rev-vdW-DF2_prefactor_over_the_top_at_300_°C_per_s": "8.4e+11", "log10_rate_constant_per_s": {"rev-vdW-DF2": [5.7, 6.8, 7.6], "r²SCAN+rVV10": [5.7, 6.8, 7.6], "optB88-vdW": [5.0, 6.3, 7.1], "RPBE": [4.0, 5.4, 6.4], "range": [1.7, 1.4, 1.2], "range_without_RPBE": [0.7, 0.5, 0.5]}}, "backward": {"rev-vdW-DF2_zero_point_change_to_the_top_eV": 0.01, "rev-vdW-DF2_prefactor_over_the_top_at_300_°C_per_s": "3.0e+13", "log10_rate_constant_per_s": {"rev-vdW-DF2": [7.9, 8.9, 9.6], "r²SCAN+rVV10": [7.2, 8.3, 9.2], "optB88-vdW": [7.8, 8.9, 9.6], "RPBE": [8.5, 9.5, 10.1], "range": [1.3, 1.2, 0.9], "range_without_RPBE": [0.7, 0.6, 0.4]}}, "from_the_gas": {"about": "Of an ideal gas that is trapped at every collision, and then either leaves or takes this step, on 15 sites a nm².", "collisions_per_site_and_s_at_10_Pa": [15000.0, 13000.0, 12000.0], "log10_chance_per_collision": {"rev-vdW-DF2": [-5.4, -4.8, -4.4], "r²SCAN+rVV10": [-4.5, -4.1, -3.8], "optB88-vdW": [-5.7, -5.1, -4.6], "RPBE": [-12.5, -10.7, -9.4], "range": [8.0, 6.6, 5.6], "range_without_RPBE": [1.2, 1.0, 0.8]}}}, "in_rev-vdW-DF2": {"apart": {"C2H6*": "no bond to the slab", "C2H5*": "C to 1 Si; H to 1 Co", "H*": "H to 1 Co and 1 Si"}, "along_the_path": {"before": {"eV_against_the_top_on_the_structures_mesh": -0.7, "parting_C5–H8_Å": 1.14, "bonded": "no bond to the slab"}, "top": {"eV_against_the_top_on_the_structures_mesh": 0.0, "parting_C5–H8_Å": 1.69, "bonded": "C to 1 Co; H to 1 Co"}, "after": {"eV_against_the_top_on_the_structures_mesh": -0.1, "parting_C5–H8_Å": 2.2, "bonded": "C to 1 Co; H to 1 Co and 1 Si"}}, "at_the_top": {"bonds_to_the_slab_Å": {"C5–Co(s)": [2.11], "H8–Co(s)": [1.51]}, "own_bonds_Å": {"C1–H2": 1.1, "C1–H3": 1.1, "C1–H4": 1.1, "C1–C5": 1.52, "C5–H6": 1.1, "C5–H7": 1.1}, "bader_charge_e": -0.27, "bader_charges_e": {"C1": 0.03, "H2": -0.01, "H3": -0.0, "H4": -0.01, "C5": -0.15, "H6": 0.01, "H7": 0.0, "H8": -0.15}, "work_function_eV": {"clean": 4.79, "with_it": 4.58}, "d_band_centre_of_the_bonded_atoms_when_clean_eV": -1.05, "largest_move_of_a_slab_atom_Å": 0.18, "wavenumbers_cm-1": "657i 50 87 129 221 253 387 512 711 925 942 1000 1138 1211 1356 1417 1426 1433 1895 2914 2948 2975 2982 3008", "structure_Å": "C1 0.00 0.00 2.89; H2 0.25 -1.07 3.02; H3 -0.04 0.46 3.89; H4 0.84 0.47 2.35; C5 -1.32 0.21 2.17; H6 -1.53 1.28 2.04; H7 -2.16 -0.23 2.72; H8 -1.21 -1.22 1.27; Co(s) -1.39 -0.27 0.11"}}, "notes": ["In RPBE the reactant lies above the free molecule at this structure, so that method's rates here mean little.", "No barrier was sought between the gas and its adsorbed state."], "run_times": ["a search for a fragment's poses with the learned potential PET-MAD (104 atoms): 229 s on 16 vCPUs (AMD EPYC).", "a search for a step's saddles with the learned potential PET-MAD (104 atoms): 1,157 s on 16 vCPUs (AMD EPYC).", "rev-vdW-DF2 search for a saddle and its ends in our DFT code, with the learned potential PET-MAD choosing the steps, 2 runs (104 atoms): 503 to 635 s each on 16 vCPUs (AMD EPYC).", "rev-vdW-DF2 relaxation of a slab in our DFT code (96 atoms): 26 s on 16 vCPUs (AMD EPYC).", "rev-vdW-DF2 single point on a slab in our DFT code, with a search for lower electronic states, 3 runs (96 to 104 atoms): 18 to 453 s each on 16 vCPUs (AMD EPYC).", "r²SCAN+rVV10 single point on a slab in our DFT code, with a search for lower electronic states, 2 runs (96 to 104 atoms): 114 to 173 s each on 16 vCPUs (AMD EPYC).", "optB88-vdW single point on a slab in our DFT code, with a search for lower electronic states, 2 runs (96 to 104 atoms): 42 to 45 s each on 16 vCPUs (AMD EPYC).", "RPBE single point on a slab in our DFT code, with a search for lower electronic states, 2 runs (96 to 104 atoms): 36 to 52 s each on 16 vCPUs (AMD EPYC).", "searches for saddles and their ends with a learned potential, and not DFT (104 atoms): 26 s on one shared H100.", "rev-vdW-DF2 force constants of an adsorbate by finite differences in our DFT code, 2 runs (104 atoms): 366 to 408 s each on 16 vCPUs (AMD EPYC)."]}